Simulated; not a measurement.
{"formula": "BiTa7O19", "space_group": "P-6c2", "property": "spin–orbit splittings at the band edges", "method": {"name": "r²SCAN with spin–orbit coupling", "program": "dft", "known_error": "In our tests on 11 semiconductors with no atom heavier than tellurium, r²SCAN's split-off energies were typically 5% under the measured ones (in Carrier and Wei, arXiv:cond-mat/0403409), while its gaps are usually too narrow, and its spin splittings have had only one test against measurement (Sakano et al., arXiv:1205.3005)."}, "notes": ["The bands, and so the gap, were made self-consistent with spin–orbit coupling, with no atom moved.", "Coordinates of k are in the reciprocal axes of the conventional cell.", "The remaining notes are on the crystal's structure and ground state.", "With spin–orbit coupling a gap in r²SCAN is usually too narrow, so it needn't be nearer the real one than the gap without."], "caution": "The crystal's structure or ground state is in some doubt; see the notes after the results.", "structure": {"cell": {"a": 6.226, "c": 20.055}, "sites": [["Bi", "2a", 0, 0, 0], ["Ta", "2c", "1/3", "2/3", 0], ["Ta", "12l", 0.0266, 0.3341, 0.1564], ["O", "4g", 0, 0, 0.134], ["O", "4h", "1/3", "2/3", 0.1669], ["O", "6k", 0.0437, 0.2922, 0.25], ["O", "12l", 0.0991, 0.3832, 0.0571], ["O", "12l", 0.4209, 0.0875, 0.6537]], "relaxed_in": "r²SCAN", "starting_structure": "a measured one from the Crystallography Open Database"}, "values": {"r²SCAN_gap_without_the_coupling_eV": 3.57, "r²SCAN_gap_with_the_coupling_eV": 3.26, "valence_top_at": "K", "conduction_bottom_at": "near k = (0.42, 0.17, 0)", "valence_spin_splitting_meV": 32, "conduction_spin_splitting_meV": 140, "conduction_spin_splitting_coefficient_α_eV_Å": 0.48}, "ground_state": {"method": "r²SCAN", "program": "dft", "energy_above_hull_meV_per_atom": 0, "magnetic_order": "none"}, "notes_on_the_results": {"notes": ["Without the coupling, neither edge is a threefold level that lies clear of the other bands, so no split-off energy is given.", "Spins at the valence edge: the next level's spin isn't opposed to the edge's. The edge and the nearest level with an opposed spin lie 32 meV apart, with their spins along [0 0 1]. The edge is a valley away from the k-points at which time reversal makes them meet, so it has no linear coefficient. Of such points the band comes nearest to the edge at M, 52 meV lower, near which its branches part by 2αk, with α of 0.05 eV Å across [2 1 0] and next to nothing along it.", "Spins at the conduction edge: the next level's spin isn't opposed to the edge's. The edge and the nearest level with an opposed spin lie 144 meV apart. The edge lies 0.168 Å⁻¹ from M, where time reversal makes them meet, and 52 meV lower than the band there. Near M they part by 2αk, with a linear coefficient α of 0.48 eV Å along [0 1 0], 0.21 along [0 0 1], and next to nothing at right angles to both. The spins keep mostly to one axis, along [0 0 1]. Their component along it makes up 97% of their squared length, with each direction of k weighted by its splitting squared. By the same measure, Rashba's pattern makes up 66%. But the spin–orbit field that splits the branches keeps less to one axis than the spins do, since they follow it more fully along some axes than along others. The field's share, which is the largest α² over the sum of α² along α's three principal axes, is 84%, and counts as the overall share.", "The remaining notes are on the crystal's structure and ground state.", "The ground state's band edges weren't searched for again with spin–orbit coupling, so its gap with that may be too wide.", "Without spin–orbit coupling, a wide gap in r²SCAN of an oxide of Bi is typically within about 10% of the measured edge of absorption."]}, "run_times": {"this_property": ["r²SCAN+SOC single point with band energies (54 atoms, 32 k-points, with a search for the band edges over many further k-points): 4.1 min on 16 vCPUs (AMD EPYC)."]}}